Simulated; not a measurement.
{"formula": "Hf2Au2In", "space_group": "P4_2/mnm", "property": "optical response and colour of a metal", "method": {"name": "r²SCAN", "program": "dft", "known_error": "In our tests on 21 metals, its reflectance near 633 nm missed the measured one by 4 percentage points in the median, but by 19 to 28 in copper, TiN and AuAl₂, and in an earlier test by 38 in VN."}, "notes": ["The spectrum is that of independent particles, without local fields or spin–orbit coupling. The free electrons' damping isn't calculated, but taken as 0.1 eV. The transitions between bands are smeared by 0.1 eV, and their lifetimes, which would smooth peaks and dips, are left out.", "A reflectance is a flat surface's at normal incidence, and the colour is that of its mirror reflection in daylight. They and ε are means over polarisations. The film is free-standing and has that mean ε, and the sunlight is AM1.5G. The sphere is far smaller than the wavelength, and a value for a range is a mean over photon energy.", "r²SCAN puts the filled d bands of Au too high, so any transitions from them begin too low, in a true metal by some tenths of an eV.", "The lowest plasmon is taken as the first energy at which ε₁ rises through zero with an ε₂ under 2, or under 5 if that zero is sharp. The strongest peak of energy loss can lie far higher. Over 8 eV ε₁ often grazes zero, so the plasmon can be many eV wide, and another zero could have counted. Its energy hasn't been tested against measurement."], "structure": {"cell": {"a": 7.548, "c": 6.978}, "sites": [["Hf", "4f", 0.1483, 0.1483, 0], ["Hf", "4g", 0.304, 0.696, 0], ["Au", "8j", 0.3708, 0.3708, 0.2067], ["In", "4d", 0, 0.5, 0.25]], "relaxed_in": "r²SCAN", "starting_structure": "a calculated one from the Open Quantum Materials Database"}, "values": {"unscreened_plasma_energy_of_free_electrons_eV": 2.48, "least_unscreened_plasma_energy_over_polarisations_eV": 1.79, "polarisation_of_plasmon_and_onset": "across c", "lowest_plasmon_eV": 13.06, "interband_onset_eV": null, "reflectance_percent": {"450 nm": 52, "550 nm": 55, "633 nm": 57, "650 nm": 58}, "permittivity_at_633_nm": {"ε1": -0.25, "ε2": 26}, "interband_ε2": {"0.5 eV": 31, "0.75 eV": 35, "1 eV": 42, "1.25 eV": 42, "1.5 eV": 32, "2 eV": 24, "3 eV": 14, "5 eV": 8.2}, "plasmonic_quality_−ε1/ε2_at_633_nm": 0.01, "colour_CIELAB": {"L*": 79, "a*": 0, "b*": 3, "C*": 3}, "sunlight_absorbed_by_an_opaque_piece_percent": 43, "daylight_through_a_10_nm_film_percent": 20, "width_of_hyperbolic_range_eV": 0.0, "absorption_of_a_small_sphere_in_water_um2_per_um3": {"400 to 700 nm": 14, "700 to 1350 nm": 3.6}, "mean_interband_ε2_from_800_to_2500_nm": 37}, "ground_state": {"method": "r²SCAN", "program": "dft", "energy_above_hull_meV_per_atom": 23, "magnetic_order": "none"}, "notes_on_the_results": {"notes": ["The free electrons' plasma energy is 2.48 eV (2.8 across c and 1.8 along c). The plasmon is given for light polarised across c, where the crystal conducts best. That polarisation's ε₁ first rises through zero at 0.45 eV, but with an ε₂ of 37 that is too damped to count as a plasmon. The lowest zero that is sharp, or has little loss, is the plasmon at 13.06 eV.", "Up to 8 eV, the mean ε₂ of the transitions between bands has local peaks of 43 at 1.1 eV and 7.4 at 6.8 eV. For light polarised across c, the ε₂ of the transitions between bands is already over 1 at 0.3 eV, the lowest energy that is looked at, so no onset is given. A clear window, in which it stays under 1 just above the plasmon, is looked for only where the plasmon lies under 5 eV.", "At 633 nm, by axis, ε is 0.13 + 29i across c and −1.0 + 18i along c. Depending on the polarisation, it reflects 60% across c and 53% along c, a contrast of 6 points by the unrounded values.", "The absorption of a small sphere of it in water has no strong, clear peak between 0.5 and 5 eV, but rises to 64 μm² per μm³ by 5 eV. The sphere's plasmon needs ε₁ near −3.5 and a small ε₂.", "From 1.30 eV to 1.96 eV, ε₁ is negative for one polarisation and positive for another, and that is the widest of several such stretches. But to count as hyperbolic it has to be larger in size than ε₂ in both, and no such range is 0.05 eV wide. Within that stretch it comes nearest at 1.64 eV, where ε is 9.9 + 30i across c and −5.3 + 27i along c."]}, "run_times": {"this_property": ["r²SCAN single point with independent-particle optics (20 atoms, 144 k-points, 154 empty bands): 1.7 h on 16 vCPUs (AMD EPYC)."]}}